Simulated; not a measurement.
{"what": "the Al 2p and O 1s XPS lines at a defect", "defect": "a vacancy of O", "place": "0.5 Å into the amorphous Al₂O₃ from interface 2, amorphous Al₂O₃ over amorphous SiO₂", "stack": "amorphous Al₂O₃ on amorphous SiO₂", "series": ["XPS lines: the O vacancy in a stack of amorphous Al₂O₃ on amorphous SiO₂, by its depth at interface 2, amorphous Al₂O₃ over amorphous SiO₂"], "model": "The clean cell has 235 atoms and is 11.0 × 11.0 Å in the plane. It repeats 11 Å of amorphous Al₂O₃ and 13 Å of amorphous SiO₂, with no vacuum. The periodic stack has 11 Å of amorphous Al₂O₃ and 13 Å of amorphous SiO₂, with two abrupt interfaces and no hydrogen. Both glasses were melted and quenched together, with walls to keep their cations from mixing, on the learned potential NEP89, and then annealed on the learned potential PET-MAD, while a restraint kept the layers from polarising along the normal. This one was chosen from 8 that r²SCAN relaxed, by their energies, gaps, built-in fields and odd coordinations. r²SCAN aged it by keeping whichever of 140 local disturbances lowered it, and relaxed its atoms and its period at a fixed area. It is one model of many possible local structures.", "method": "XPS binding energies by ΔSCF in VASP 6.6.1, with plane waves to 420 eV and PAW potentials, in the screened hybrid HSE06, the meta-GGA r²SCAN and the GGA PBEsol, each self-consistent. A binding energy is the total energy with one core electron taken from one atom, less the ground state's, with the atoms held. The valence electrons relax about the hole. The hole is spherical and has no spin, and the other core electrons are frozen, so there are no multiplets, spin–orbit splittings, satellites or widths. The structures were relaxed beforehand in our DFT code's HSE06. The runs have the one k-point (¼, ¼, ¼). The electron leaves the cell, and the hole's periodic images are removed by this study's own solution of Komsa and Pasquarello's model, with the layers' calculated optical permittivities. That leaves a lone hole at its nearest interface, with the thick layer on each side going on for ever, and with any layer of under 8.5 Å between them as it is. No layer has free carriers. The defect has the lowest form that a search found near its site, from starts that were built by rule or proposed by learned potentials. It's named as it was built, and its bonds show what it became. Only a few of the added and near atoms have a hole. Most near ones were picked for a bond to an added atom or for the largest change of their potential in our DFT code, so they aren't typical. Each charge has the spin that a search for lower electronic states found in our DFT code, and keeps it with the hole. Of the charges that stayed at the defect, those given are up to three that HSE06 has lowest as the Fermi level crosses the gap of amorphous Al₂O₃, with the one at its top, and the neutral one of a bare O vacancy. None under −4 was tried, and those over +4 only for some impurities and added protons. The defect's own images are removed by that model too, with static permittivities, and its cell is lined up with the clean stack at the far atoms. The PAW files are Al_GW, O and Si_GW. VASP's warning from BRMIX comes once, as a charged cell's run starts from neutral atoms' densities, and is harmless there. Where mixing didn't settle, a run went on by direct minimisation, and any error from FEXCP is that first try's.", "known_errors": "Against measurements, this study's HSE06 values (r²SCAN's at metals) were off on average by 0.32 eV (28.4%) in 55 shifts of atoms at interfaces or defects (with the right sign in 50 of the 51 of 0.3 eV or more), 0.33 eV (12.1%) in 16 shifts between layers (with the right sign in 16 of the 16 of 0.3 eV or more) and 0.42 eV (42% of a typical shift of 1 eV) in 38 lines counted from another element's or from a metal's Fermi level. Our marks are 25% with nine right signs in ten for each of the first two groups, and 0.5 eV for the third. By those, the first misses. Without GeO₂'s values, whose miss led us to change Ge's PAW file, the first group was 0.29 eV (26.6%) off, and the first misses. 49 more measured values have no calculated one. A measured peak's assignment to a bonding is itself often inferred, and some were measured on another shell, as Ga's and Ge's 3d. Of the shifts in the first two groups, O's 12 were 0.50 eV (32.1%) off. As a test of the frozen core, HSE06's shifts between gas molecules were set against all-electron ΔSCF in PySCF: Al 2p was, on average over 2 shifts, 0.15 eV (12%) off; O 1s was, on average over 15 shifts, 0.02 eV (1%) off. In r²SCAN, a cell of twice the area moved six shifts in three clean stacks by up to 0.04 eV (4% of a shift of 1 eV), and a 4 × 4 mesh of k-points by up to 0.01. A shift between two layers includes this model's interface dipole. Its error can only be judged from the band offsets, which have the functional's own error too. Over this study's defects the size checks average 0.02, 0.03 and 0.07 eV at charges 0, ±1 and ±2 (about 9, 3 and 6% of the initial-state changes), though far-reaching forms have none. At ±3 and ±4, where few have one, the correction for the defect's images averages 0.4 eV (25%). No higher charge has one, so those are the least sure. ", "notes": ["With the defect in charge +2, 8 bonds beyond the defect's own atoms have formed or broken, so the changes include a rearrangement of the stack."], "conventions": "A shift is positive where the binding energy is higher, and counts from a layer's mean line in the clean stack: Al 2p and O 1s from that of the amorphous Al₂O₃. A mean line is that of the layer's regular inner atoms, with their mean initial state and the mean screening of up to three of them. A shift's initial-state part is that of the core's Kohn–Sham level in the ground state, and its final-state part is the rest, which comes from how the hole is screened. Each binding energy is calculated as a difference from the same line in a gas, and put on an absolute scale by the measured Al 2p at 79.33 eV in Al(C₅H₇O₂)₃ (as given in Schaaf, Lawrence Berkeley Laboratory preprint LBL-4176, 1975, on an old scale that is probably about 0.2 eV low) and O 1s at 539.9 eV in H₂O (as given in Huang, J. Chem. Theory Comput., 20, 7990, 2024). A shift uses no measured value. The valence edge of amorphous Al₂O₃ is its bulk's, at the layer's middle in the clean stack, in each functional's own bands, and a crystal's includes spin–orbit coupling. Its distance from this cell's last filled level is our DFT code's, with r²SCAN's for PBEsol. A measurement from the Fermi level is higher by that level's height over the edge. An IAO charge is an atom's charge in our DFT code's intrinsic atomic orbitals, in HSE06, without the hole. Atoms keep their numbers in the clean stack. A depth counts from the plane that divides two layers, which an interface's own atoms can lie on either side of. Interface 1 is amorphous Al₂O₃ under amorphous SiO₂. Interface 2 is amorphous Al₂O₃ over amorphous SiO₂. Added atoms follow the last. A change is an atom's binding energy with the defect, less its own in the clean stack. Places in Å count from the defect's centre, with z across the layers. A size check is what a cell of twice the area, relaxed again, would add to a line's initial-state part, going by the potential at that atom in our DFT code's HSE06. The values don't include it.", "mean_lines_of_the_clean_stack": [{"line": "Al 2p", "layer": "amorphous Al₂O₃", "inner_atoms": 24, "of_which_a_hole_counts_in_the_mean": 3, "shift_eV": "the zero", "Al 2p binding energy from the valence edge of amorphous Al₂O₃, eV": {"HSE06": 72.06, "r²SCAN": 72.88, "PBEsol": 73.17}, "standard_deviation_of_their_initial_state_shifts_in_PBEsol_eV": 0.43, "slope_of_the_layer's_initial_state_shifts_along_z_in_PBEsol_eV_per_nm": -0.09, "part of the line that is screening by the other layers, in the continuum model, eV": 0.03}, {"line": "O 1s", "layer": "amorphous Al₂O₃", "inner_atoms": 36, "of_which_a_hole_counts_in_the_mean": 3, "shift_eV": "the zero", "O 1s binding energy from the valence edge of amorphous Al₂O₃, eV": {"HSE06": 528.57, "r²SCAN": 529.46, "PBEsol": 529.8}, "standard_deviation_of_their_initial_state_shifts_in_PBEsol_eV": 0.51, "slope_of_the_layer's_initial_state_shifts_along_z_in_PBEsol_eV_per_nm": -0.09, "part of the line that is screening by the other layers, in the continuum model, eV": 0.03}, {"line": "O 1s", "layer": "amorphous SiO₂", "inner_atoms": 33, "of_which_a_hole_counts_in_the_mean": 3, "shift_eV": {"HSE06": 0.68, "r²SCAN": 0.68, "PBEsol": 0.68}, "O 1s binding energy from the valence edge of amorphous Al₂O₃, eV": {"HSE06": 529.25, "r²SCAN": 530.14, "PBEsol": 530.48}, "standard_deviation_of_their_initial_state_shifts_in_PBEsol_eV": 0.16, "slope_of_the_layer's_initial_state_shifts_along_z_in_PBEsol_eV_per_nm": -0.02, "part of the line that is screening by the other layers, in the continuum model, eV": -0.04}], "the_same_atoms_in_the_clean_stack": [{"atom": "Al24", "place": "0.1 Å into the amorphous Al₂O₃ from interface 2", "bonds_angstrom": {"O228": 1.706, "O102": 1.716, "O227": 1.768, "O79": 1.814}, "iao_charge": 1.39, "Al 2p shift, eV": {"HSE06": 0.02, "r²SCAN": 0.01, "PBEsol": 0.06}, "parts_of_PBEsol's_shift_eV": {"initial_state": -0.17, "final_state": 0.23}}, {"atom": "O225", "place": "2.8 Å into the amorphous SiO₂ from interface 2", "bonds_angstrom": {"Si141": 1.609, "Si159": 1.623}, "bond_angles_degrees": [123], "iao_charge": -0.92, "O 1s shift, eV": {"HSE06": 0.57, "r²SCAN": 0.57, "PBEsol": 0.54}, "parts_of_PBEsol's_shift_eV": {"initial_state": 0.0, "final_state": 0.54}}, {"atom": "O67", "place": "1.8 Å into the amorphous Al₂O₃ from interface 2", "bonds_angstrom": {"Al35": 1.754, "Al48": 1.809, "Al41": 1.812}, "bond_angles_degrees": [95, 111, 131], "iao_charge": -0.91, "O 1s shift, eV": {"HSE06": 0.51, "r²SCAN": 0.51, "PBEsol": 0.49}, "parts_of_PBEsol's_shift_eV": {"initial_state": 0.38, "final_state": 0.11}}], "with_the_defect": [{"charge": "+2", "net_spin_moment_mu_B": 0, "place": "0.5 Å into the amorphous Al₂O₃ from interface 2", "new_bonds_angstrom": {"Al1–O120": 1.94, "Al3–O74": 2.04, "Al24–O186": 1.86, "Al28–O189": 1.81, "Al35–O79": 1.86, "Al48–O204": 1.82, "Al48–O225": 1.92, "O84–Si163": 1.95}, "broken_bonds_angstrom": {"Al21–O120": 2.94, "Al28–O79": 3.38, "Al28–O186": 3.44, "Al37–O197": 3.28, "Al48–O67": 3.34}, "atoms_with_a_hole": [{"atom": "Al24", "which": "2.8 Å from the defect's centre", "place": "0.7 Å into the amorphous Al₂O₃ from interface 2", "bonds_angstrom": {"O228": 1.712, "O102": 1.762, "O79": 1.811, "O186": 1.86}, "iao_charge": 1.39, "Al 2p shift, eV": {"HSE06": 1.3, "r²SCAN": 1.28, "PBEsol": 1.26}, "parts_of_PBEsol's_shift_eV": {"initial_state": 1.1, "final_state": 0.16}, "change_eV": {"HSE06": 1.28, "r²SCAN": 1.27, "PBEsol": 1.2}, "parts_of_PBEsol's_change_eV": {"initial_state": 1.27, "final_state": -0.07}}, {"atom": "O225", "which": "5.0 Å from the defect's centre", "place": "2.6 Å into the amorphous SiO₂ from interface 2", "bonds_angstrom": {"Si141": 1.692, "Si159": 1.725, "Al48": 1.92}, "bond_angles_degrees": [116, 119, 122], "iao_charge": -0.86, "O 1s shift, eV": {"HSE06": 2.9, "r²SCAN": 2.87, "PBEsol": 2.74}, "parts_of_PBEsol's_shift_eV": {"initial_state": 2.46, "final_state": 0.28}, "change_eV": {"HSE06": 2.33, "r²SCAN": 2.3, "PBEsol": 2.2}, "parts_of_PBEsol's_change_eV": {"initial_state": 2.46, "final_state": -0.26}}, {"atom": "O67", "which": "2.1 Å from the defect's centre", "place": "1.7 Å into the amorphous Al₂O₃ from interface 2", "bonds_angstrom": {"Al35": 1.679, "Al41": 1.741}, "bond_angles_degrees": [125], "iao_charge": -0.94, "O 1s shift, eV": {"HSE06": -1.0, "r²SCAN": -0.98, "PBEsol": -0.96}, "parts_of_PBEsol's_shift_eV": {"initial_state": -0.85, "final_state": -0.11}, "change_eV": {"HSE06": -1.52, "r²SCAN": -1.48, "PBEsol": -1.45}, "parts_of_PBEsol's_change_eV": {"initial_state": -1.23, "final_state": -0.22}}], "near_atoms_angstrom": {"O79": [0.64, -1.14, 0.97], "Al35": [0.31, 0.55, 1.66], "O67": [-1.17, 1.21, 1.23], "Al5": [-0.63, -2.38, 0.92], "O234": [1.84, 1.45, 1.39], "Al24": [2.21, -1.62, 0.21], "O202": [1.08, 2.35, -1.18], "O102": [2.9, -0.24, -0.64], "O91": [-1.59, 2.04, -1.7], "O99": [-2.18, -2.32, 0.07], "Al12": [2.44, 2.14, -0.13], "Si155": [-0.37, 3.08, -1.39], "O183": [0.33, 0.28, 3.47], "O228": [1.94, -2.76, -1.04], "Al48": [-3.1, 1.3, -1.5], "O90": [-3.67, -0.01, -0.45], "Al41": [-2.47, 1.57, 2.34], "O225": [-3.79, 0.59, -3.15]}, "PBEsol's initial-state changes of the near atoms' lines, with no hole, eV": {"O79 1s": 1.2, "Al35 2p": 0.35, "O67 1s": -1.23, "Al5 2p": 0.66, "O234 1s": 0.68, "Al24 2p": 1.27, "O202 1s": 0.02, "O102 1s": 1.3, "O91 1s": 0.43, "O99 1s": 0.69, "Al12 2p": 0.88, "Si155 2p": 0.19, "O183 1s": 0.96, "O228 1s": 0.63, "Al48 2p": 1.16, "O90 1s": -0.19, "Al41 2p": 0.02}}, {"charge": "0", "net_spin_moment_mu_B": 0, "place": "0.5 Å into the amorphous Al₂O₃ from interface 2", "new_bonds_angstrom": {"Al12–O102": 1.89, "Al24–Al48": 2.67, "Al35–O59": 1.85}, "broken_bonds_angstrom": {"Al12–O114": 2.73}, "atoms_with_a_hole": [{"atom": "Al24", "which": "1.4 Å from the defect's centre", "place": "at interface 2", "bonds_angstrom": {"O228": 1.74, "O79": 1.872, "O102": 1.885, "Al48": 2.666}, "iao_charge": 0.9, "Al 2p shift, eV": {"HSE06": -0.52, "r²SCAN": -0.57, "PBEsol": -0.41}, "parts_of_PBEsol's_shift_eV": {"initial_state": -0.13, "final_state": -0.28}, "change_eV": {"HSE06": -0.53, "r²SCAN": -0.59, "PBEsol": -0.47}, "parts_of_PBEsol's_change_eV": {"initial_state": 0.04, "final_state": -0.51}, "size_check_eV": 0.04}, {"atom": "O225", "which": "5.2 Å from the defect's centre", "place": "2.7 Å into the amorphous SiO₂ from interface 2", "bonds_angstrom": {"Si141": 1.611, "Si159": 1.62}, "bond_angles_degrees": [124], "iao_charge": -0.92, "O 1s shift, eV": {"HSE06": 0.53, "r²SCAN": 0.52, "PBEsol": 0.5}, "parts_of_PBEsol's_shift_eV": {"initial_state": -0.02, "final_state": 0.52}, "change_eV": {"HSE06": -0.04, "r²SCAN": -0.05, "PBEsol": -0.04}, "parts_of_PBEsol's_change_eV": {"initial_state": -0.02, "final_state": -0.02}, "size_check_eV": -0.06}, {"atom": "O67", "which": "2.1 Å from the defect's centre", "place": "1.8 Å into the amorphous Al₂O₃ from interface 2", "bonds_angstrom": {"Al35": 1.742, "Al41": 1.805, "Al48": 1.837}, "bond_angles_degrees": [94, 128, 133], "iao_charge": -0.91, "O 1s shift, eV": {"HSE06": 0.15, "r²SCAN": 0.15, "PBEsol": 0.15}, "parts_of_PBEsol's_shift_eV": {"initial_state": 0.2, "final_state": -0.05}, "change_eV": {"HSE06": -0.36, "r²SCAN": -0.35, "PBEsol": -0.34}, "parts_of_PBEsol's_change_eV": {"initial_state": -0.17, "final_state": -0.17}, "size_check_eV": 0.06}], "near_atoms_angstrom": {"Al24": [0.89, -0.99, -0.54], "Al48": [-1.31, 0.51, -0.44], "O67": [-1.24, 1.22, 1.25], "O79": [0.92, -1.74, 1.18], "O102": [2.46, 0.01, -0.81], "Al35": [0.11, 1.23, 2.35], "O234": [1.49, 1.71, 1.47], "Al12": [2.08, 1.76, -0.19], "O91": [-1.47, 1.86, -1.51], "O90": [-2.97, -0.22, -0.17], "O202": [1.02, 2.61, -1.23], "O228": [1.29, -2.43, -1.42], "Al5": [-0.24, -3.06, 1.08], "O99": [-1.71, -2.85, 0.08], "O183": [0.47, -0.16, 3.34], "Si155": [-0.5, 3.13, -1.49], "Al28": [1.86, -1.26, 2.7], "O225": [-4.06, 0.56, -3.26]}, "PBEsol's initial-state changes of the near atoms' lines, with no hole, eV": {"Al24 2p": 0.04, "Al48 2p": -0.62, "O67 1s": -0.17, "O79 1s": -0.14, "O102 1s": 1.42, "Al35 2p": -0.12, "O234 1s": -0.11, "Al12 2p": 0.03, "O91 1s": -0.55, "O90 1s": -0.43, "O202 1s": -0.39, "O228 1s": -0.15, "Al5 2p": -0.14, "O99 1s": 0.0, "O183 1s": -0.23, "Si155 2p": -0.29, "Al28 2p": -0.12}}], "agreement_of_the_functionals_on_the_changes": {"margin": 0.1, "all methods": {"on_each_atom's_sign": {"agree": 5, "disagree": 0, "too_close_to_tell": 1}, "on_each_pair's_order": {"agree": 15, "disagree": 0}}, "r²SCAN against HSE06": {"on_each_atom's_sign": {"agree": 5, "disagree": 0, "too_close_to_tell": 1}, "on_each_pair's_order": {"agree": 15, "disagree": 0}, "mean_difference": -0.01, "mean_absolute_difference_as_percent_of_the_mean_size": 2.6, "mean_absolute_difference_in_changes_between_atoms_as_percent_of_their_mean_size": 2.5}, "PBEsol against HSE06": {"on_each_atom's_sign": {"agree": 5, "disagree": 0, "too_close_to_tell": 1}, "on_each_pair's_order": {"agree": 15, "disagree": 0}, "mean_difference": -0.01, "mean_absolute_difference_as_percent_of_the_mean_size": 5.9, "mean_absolute_difference_in_changes_between_atoms_as_percent_of_their_mean_size": 5.8}}, "median minutes for one hole on 32 CPUs, with each functional starting from the last one's orbitals": {"PBEsol": 2.9, "r²SCAN": 3.2, "HSE06": 13.4}, "run_times": ["single points of the ground state in VASP, in PBEsol, then r²SCAN, then HSE06, 3 runs (234 to 235 atoms): 1,283 to 1,848 s each on 32 vCPUs (AMD EPYC, Intel Xeon).", "single points with a core hole in VASP, in PBEsol, then r²SCAN, then HSE06, 18 runs (234 to 235 atoms): 762 to 1,622 s each on 32 vCPUs (AMD EPYC, Intel Xeon)."]}